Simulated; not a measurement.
{"formula": "CsTiO(AsO4)", "space_group": "Pna2_1", "property": "effective masses", "method": {"name": "r²SCAN without spin–orbit coupling or phonons, as the bare bands' conductivity masses, averaged over each edge's carriers at 300 K", "program": "The DFT code and BoltzTraP2 26.3.1"}, "notes": ["A carrier's mass is the harmonic mean over directions.", "The distance to the next band is the least at one k-point, among the states within 0.1 eV of the edge.", "Coordinates of k are in the reciprocal axes of the conventional cell.", "The remaining notes are on the crystal's structure and ground state.", "In a wide-gap oxide of Ti, V, Nb, Ta, Mo or W, the gap in r²SCAN is typically 0 to 15% below the measured edge of absorption, by our tests."], "caution": "Some of these results are doubtful; see the notes after them.", "structure": {"cell": {"a": 13.499, "b": 6.885, "c": 10.691}, "sites": [["Cs", "4a", 0.1111, 0.1961, 0], ["Cs", "4a", 0.1139, 0.7862, 0.2426], ["Ti", "4a", 0.1294, 0.502, 0.5869], ["Ti", "4a", 0.2517, 0.2613, 0.3372], ["As", "4a", -0.0002, 0.6709, 0.8327], ["As", "4a", 0.1774, 0.0042, 0.5804], ["O", "4a", 0.0156, 0.4809, 0.4528], ["O", "4a", 0.015, 0.5402, 0.7001], ["O", "4a", 0.1038, 0.1947, 0.3088], ["O", "4a", 0.1012, 0.8125, 0.8563], ["O", "4a", 0.1102, 0.2034, 0.6169], ["O", "4a", 0.1122, 0.804, 0.5416], ["O", "4a", 0.2165, 0.4403, 0.4541], ["O", "4a", 0.217, 0.5648, 0.7024], ["O", "4a", 0.2465, 0.4546, 0.2023], ["O", "4a", 0.2449, 0.5492, 0.9583]], "relaxed_in": "r²SCAN", "starting_structure": "a measured one from the Crystallography Open Database"}, "values": {"electron_mass_mₑ": 6.0, "electron_masses_by_direction_mₑ": {"along c": 2.9, "along b": 8.5, "along a": 22}, "electron_density_of_states_mass_mₑ": 6.3, "effective_density_of_conduction_states_at_300_K_per_cm3": 3.9e+20, "conduction_bottom_at": "Γ", "distance_to_the_next_conduction_band_eV": 0.0, "hole_mass_mₑ": 4.3, "hole_masses_by_direction_mₑ": {"along c": 2.6, "along b": 5.2, "along a": 8.6}, "hole_density_of_states_mass_mₑ": 6.3, "effective_density_of_valence_states_at_300_K_per_cm3": 4e+20, "valence_top_at": "zone-boundary point k = (0, 0.5, 0.5)", "distance_to_the_next_valence_band_eV": 0.0}, "ground_state": {"method": "r²SCAN", "program": "dft", "energy_above_hull_meV_per_atom": 0, "magnetic_order": "none"}, "notes_on_the_results": {"notes": ["Two bands meet at the valence top, to within 5 meV.", "HSE06 puts the valence top at Γ, so the holes' masses may differ from these."], "on_the_method": {"known_error": "We have no test on bands as narrow as its electrons' and holes', whose masses depend strongly on the functional, and whose real carriers often hop as small polarons."}}, "run_times": {"this_property": ["r²SCAN single point with band energies, 6 runs (64 atoms, 12 k-points): from 27 s (bands at 6 k-points) to 11 min (bands at 320 k-points) on 16 vCPUs, summing to 31 min.", "BoltzTraP2, band interpolation and Boltzmann transport (64 atoms, 30 bands, 342 irreducible k-points): 11 s on 4 vCPUs (AMD EPYC).", "Together these used 8.2 vCPU-hours."]}}